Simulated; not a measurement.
{"property": "energy of a planar fault", "host": "InP", "host_structure": "zinc-blende", "fault": "coherent twin boundary on (1 1 1)", "condition": "2×10²⁰ free holes per cm³", "series": ["The coherent twin boundary on (1 1 1) in zinc-blende InP, by free carriers"], "definition": "The energy is the excess over the perfect crystal, for each unit of the fault's area. The twin is a rotated one, which keeps the crystal's polarity. The carriers have a uniform background of opposite charge in place of dopants, in the neutral crystal's lattice. The smearing weakens their binding, and a deep level can draw only on the carriers of this short cell.", "method": "r²SCAN, with plane waves and PAW, in a periodic cell of 40 atoms with no vacuum, and two boundaries in its 68 Å. The stacking defines the structure, so none was searched for. The atoms and the cell relaxed along the normal, keeping the threefold symmetry. The plane waves faded out smoothly about a cutoff of 360 eV, with Gaussian smearing of 0.1 eV, and energies are taken to zero width. It was relaxed on 12×12×1 k-points, and its energy is on 24×24×2. The DFT code's search for lower electronic states ran on each final structure, and included magnetic ones. HSE06, PBEsol and LDA repeated it as single points on r²SCAN's structures, at 300, 300 and 300 eV. The structures were scaled by 0.995 for PBEsol and 0.987 for LDA, which brings the pure host to that functional's own volume. HSE06 took the coarser mesh, and its energies add r²SCAN's change from that to the finer one. There is no spin–orbit coupling, and no vibration or temperature. Neighbours are listed out to 3.12 Å, or to 1.22 times the nearest one's distance if that is more.", "known_errors": "Against measured intrinsic, I2 and single Shockley faults in 20 semiconductors, the median error was 10% (6 mJ/m²) in r²SCAN, 11% in HSE06, 18% in PBEsol and 29% in LDA. r²SCAN missed by a factor of 1.7 to 4.6 in ZnO, where it was low, and in GaN, InN, BeO, ZnS and ZnSe, where it was high. Other stackings' energies weren't checked. Cells half as long again moved 14 faults' energies by 1.2 mJ/m² (0.5%) on average, and at most by 9 (2.5%). The effect of strain or of carriers hasn't been checked against measurements.", "fault_energy_mJ_per_m2": {"r2SCAN": 9.4, "HSE06": 8.0, "PBEsol": 9.1, "LDA": 10.5}, "agreement": "The methods agree on the sign. They span 2.5, or 27% of their mean size.", "at_the_fault_r2SCAN": {"energy_for_each_cell_of_the_plane_meV": 8.9, "area_of_that_cell_ang2": 15.11, "on_the_coarser_mesh_mJ_per_m2": 9.4, "expansion_along_the_normal_ang": 0.013, "layers_by_cubic_or_hexagonal_stacking": "ccccchccccccccchcccc", "nearest_inequivalent_atoms": [{"element": "In", "height_ang": -4.7, "stacking": "cubic", "neighbours_ang": "4 P at 2.558", "bader_charge_e": 0.98}, {"element": "P", "height_ang": -2.14, "stacking": "cubic", "neighbours_ang": "4 In at 2.558", "bader_charge_e": -0.97}, {"element": "In", "height_ang": -1.28, "stacking": "hexagonal", "neighbours_ang": "3 P at 2.559, 1 P at 2.565", "bader_charge_e": 0.98}, {"element": "P", "height_ang": 1.28, "stacking": "hexagonal", "neighbours_ang": "3 In at 2.558, 1 In at 2.565", "bader_charge_e": -0.97}, {"element": "In", "height_ang": 2.14, "stacking": "cubic", "neighbours_ang": "4 P at 2.558", "bader_charge_e": 0.98}, {"element": "P", "height_ang": 4.69, "stacking": "cubic", "neighbours_ang": "4 In at 2.558", "bader_charge_e": -0.97}]}, "perfect_crystal_r2SCAN": {"space_group": "F-43m (216)", "unstrained_cell_to_which_the_indices_refer": {"a_ang": 5.907, "b_ang": 5.907, "c_ang": 5.907, "alpha": 90.0, "beta": 90.0, "gamma": 90.0}, "bulk_modulus_at_fixed_shape_and_sites_GPa": 68, "unstrained_gap_eV": 1.03, "atoms": [{"element": "P", "neighbours_ang": "4 In at 2.558", "bader_charge_e": -0.97}, {"element": "In", "neighbours_ang": "4 P at 2.558", "bader_charge_e": 0.98}]}, "structure_r2SCAN": {"space_group": "P6_3mc (186)", "cell_ang": [[4.177, 0.0, 0.0], [2.088, 3.617, 0.0], [0.0, 0.0, 68.232]], "atoms_ang": ["In 0.000 0.000 -0.012", "P 0.000 0.000 2.545", "In 4.177 2.411 3.399", "P 4.177 2.411 5.956", "In 2.088 1.206 6.809", "P 2.088 1.206 9.367", "In 0.000 0.000 10.220", "P 0.000 0.000 12.778", "In 4.177 2.411 13.630", "P 4.177 2.411 16.187", "In 2.088 1.206 17.045", "P 2.088 1.206 19.609", "In 4.177 2.411 20.462", "P 4.177 2.411 23.019", "In 0.000 0.000 23.872", "P 0.000 0.000 26.429", "In 2.088 1.206 27.283", "P 2.088 1.206 29.840", "In 4.177 2.411 30.693", "P 4.177 2.411 33.251", "In 0.000 0.000 34.104", "P 0.000 0.000 36.662", "In 2.088 1.206 37.515", "P 2.088 1.206 40.072", "In 4.177 2.411 40.925", "P 4.177 2.411 43.483", "In 0.000 0.000 44.336", "P 0.000 0.000 46.894", "In 2.088 1.206 47.746", "P 2.088 1.206 50.303", "In 4.177 2.411 51.161", "P 4.177 2.411 53.726", "In 2.088 1.206 54.579", "P 2.088 1.206 57.135", "In 0.000 0.000 57.988", "P 0.000 0.000 60.546", "In 4.177 2.411 61.399", "P 4.177 2.411 63.956", "In 2.088 1.206 64.810", "P 2.088 1.206 67.367"]}, "notes_on_the_results": {"doubts": ["In HSE06 the DFT code warned of excitonic_instability. That is a numerical caution on a cell with little or no gap, and not a finding."]}, "run_times": ["r²SCAN relaxation of the perfect crystal, in the DFT code (2 atoms): 7 s on 8 vCPUs (AMD EPYC).", "r²SCAN relaxation of a fault, with single points of it and of the perfect crystal, in the DFT code, in which at least one calculation stopped for want of memory (40 atoms): 2,208 s on 16 vCPUs (Intel Xeon).", "HSE06 single points on r²SCAN's structures, in the DFT code (40 atoms): 924 s on 32 vCPUs (Intel Xeon).", "PBEsol search for the perfect crystal's volume, in the DFT code (2 atoms): 4 s on 8 vCPUs (AMD EPYC).", "PBEsol single points on r²SCAN's structures, in the DFT code (40 atoms): 263 s on 16 vCPUs (AMD EPYC).", "LDA search for the perfect crystal's volume, in the DFT code (2 atoms): 4 s on 8 vCPUs (AMD EPYC).", "LDA single points on r²SCAN's structures, in the DFT code (40 atoms): 394 s on 16 vCPUs (Intel Xeon)."]}